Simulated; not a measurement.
{"formula": "TiPd6Sn", "space_group": "P4/mmm", "property": "relaxed structure and formation energy", "method": {"name": "r²SCAN", "program": "dft", "known_error": "On alloys and other crystals with few anions or none in our tests, it missed measured formation enthalpies by 0.05 eV per atom and volumes by 1.5% on average. Its competing phases and elements may have used any of our builds. Put on one zero, their energies agreed within 0.13 meV per atom in nine of ten, but about one magnetic run in fifty ended in another state."}, "notes": ["A learned potential took the relaxation's first steps, and DFT finished it. No distortion of lower symmetry was looked for, except any that an order of spins or orbitals brings, so the crystal may be unstable against one.", "The values with spin–orbit coupling rest on a further run, with no atom moved. All the others leave it out.", "The hull is built from a list of measured and predicted phases of these elements, in the same method. Most of those were relaxed by a learned potential and then loosely by DFT, which in a few left the potential's cell as it was.", "In our tests the cohesive energies of 22 transition metals missed by 0.4 eV per atom on average, and a compound carries its elements' errors in proportion.", "The states at the Fermi level are averaged over about 0.1 eV.", "A label such as Pd1 counts that element's sites, in the structure's order.", "The formation energy is relative to ω-Ti (lower in r²SCAN than its usual form), fcc Pd (ferromagnetic in r²SCAN, unlike the real metal; the moments lower that metal by about 10 meV per Pd atom) and grey Sn.", "Our list of phases has no other structure of this formula, so none was compared.", "r²SCAN puts grey tin, the reference for Sn, about 0.1 eV per atom too far below white tin, the metal (against the real difference in Mehl et al., arXiv:2010.07168). So a metal's formation energy can be about 0.1 eV too high for each Sn atom, as our fit to measured intermetallics also finds, with a wide scatter. That changes its energy above the hull only where elemental Sn is a competing phase."], "values": {"formation_energy_eV_per_atom": -0.582, "energy_above_hull_meV_per_atom": 0, "cohesive_energy_eV_per_atom": 4.65, "band_gap_eV": 0.0, "states_at_fermi_level_per_eV_per_atom": 0.23, "unenhanced_sommerfeld_coefficient_mJ_per_K2_per_mol_of_atoms": 0.54, "density_g_per_cm3": 10.86, "volume_Å3_per_atom": 15.38, "magnetic_order": "none", "formation_energy_with_spin_orbit_eV_per_atom": -0.578, "band_gap_with_spin_orbit_eV": 0.0, "states_at_fermi_level_with_spin_orbit_per_eV_per_atom": 0.23, "dimensions_of_bonding": 3, "is_polar": false, "nearest_neighbours_Å": {"Pd–Pd": 2.73, "Ti–Pd": 2.73, "Pd–Sn": 2.79}, "neighbours": {"Ti": "12 Pd (8 at 2.73 and 4 at 2.79 Å) [cuboctahedron]", "Pd1": "8 Pd at 2.73 Å and 4 Ti at 2.79 Å [cuboctahedron]", "Pd2": "4 Sn at 2.79 Å and 8 Pd at 2.85 Å [cuboctahedron]", "Pd3": "2 Ti at 2.73 Å, 8 Pd (2 at 2.73, 4 at 2.79 and 2 at 2.85 Å) and 2 Sn at 2.85 Å [cuboctahedron]", "Sn": "12 Pd (4 at 2.79 and 8 at 2.85 Å) [cuboctahedron]"}, "shortest_distances_of_other_pairs_Å": {"Ti–Sn": 3.94, "Ti–Ti": 3.95, "Sn–Sn": 3.95}, "lowest_mixture_of_other_formulas": [{"formula": "Ti2Pd9Sn", "space_group": "P4/mmm", "share_of_atoms": 0.5, "formation_energy_eV_per_atom": -0.608, "structure_is_from": "Alexandria"}, {"formula": "TiPd9Sn2", "space_group": "P4/mmm", "share_of_atoms": 0.5, "formation_energy_eV_per_atom": -0.555, "structure_is_from": "Alexandria"}], "energy_above_that_mixture_meV_per_atom": 0}, "structure": {"cell": {"a": 3.952, "c": 7.877}, "sites": [["Ti", "1a", 0, 0, 0], ["Pd", "1c", 0.5, 0.5, 0], ["Pd", "1d", 0.5, 0.5, 0.5], ["Pd", "4i", 0, 0.5, 0.2394], ["Sn", "1b", 0, 0, 0.5]], "relaxed_in": "r²SCAN", "before_relaxation": {"source": "a calculated one from the Alexandria database", "space_group": "P4/mmm", "cell": {"a": 3.99, "c": 7.942}, "sites": [["Ti", "1a", 0, 0, 0], ["Pd", "1c", 0.5, 0.5, 0], ["Pd", "1d", 0.5, 0.5, 0.5], ["Pd", "4i", 0, 0.5, 0.2392], ["Sn", "1b", 0, 0, 0.5]]}}, "notes_on_the_results": {"notes": ["The relaxed crystal is itself among the listed phases, one from Alexandria.", "No lower state came from starting with parallel or opposed spins.", "Its electrons could fill whole bands, but these overlap the next by at least 1.46 eV."]}, "run_times": {"relaxation_and_ground_state": ["The learned potential PET-MAD, first guess at the structure, which DFT may not use (8 atoms): 10 s on 4 vCPUs (AMD EPYC).", "r²SCAN single point, 11 runs: from 8 s (8 atoms, 294 k-points, light settings) to 28 s (16 atoms, 196 k-points, spin-polarised, light settings) on 4 vCPUs (AMD EPYC), summing to 2.7 min.", "r²SCAN single point (16 atoms, 150 k-points, spin-polarised, light settings): 12 s on 16 vCPUs (AMD EPYC).", "r²SCAN relaxation (8 atoms, 294 k-points, 6 steps): 18 s on 4 vCPUs (AMD EPYC).", "r²SCAN single point with band energies (8 atoms, 384 k-points, bands at 186 k-points): 19 s on 4 vCPUs (AMD EPYC).", "r²SCAN single point with density of states (8 atoms, 144 k-points, 1,152-point k-mesh for the density of states): 17 s on 4 vCPUs (AMD EPYC).", "r²SCAN+SOC single point with density of states (8 atoms, 144 k-points, 1,152-point k-mesh for the density of states): 18 s on 16 vCPUs (AMD EPYC).", "Together these used 23 vCPU-minutes."]}}